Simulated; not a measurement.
{"formula": "AuSn3P2", "space_group": "I4/mmm", "property": "optical response and colour of a metal", "method": {"name": "r²SCAN", "program": "dft", "known_error": "In our tests on 21 metals, its reflectance near 633 nm missed the measured one by 4 percentage points in the median, but by 19 to 28 in copper, TiN and AuAl₂, and in an earlier test by 38 in VN."}, "notes": ["The spectrum is that of independent particles, without local fields or spin–orbit coupling. The free electrons' damping isn't calculated, but taken as 0.1 eV. The transitions between bands are smeared by 0.1 eV, and their lifetimes, which would smooth peaks and dips, are left out.", "A reflectance is a flat surface's at normal incidence, and the colour is that of its mirror reflection in daylight. They and ε are means over polarisations. The film is free-standing and has that mean ε, and the sunlight is AM1.5G. The sphere is far smaller than the wavelength, and a value for a range is a mean over photon energy. The dip is the lowest clear local minimum from 390 to 750 nm, and its place is only rough.", "The lowest plasmon is taken as the first energy at which ε₁ rises through zero with an ε₂ under 2, or under 5 if that zero is sharp. The strongest peak of energy loss can lie far higher. Over 8 eV ε₁ often grazes zero, so the plasmon can be many eV wide, and another zero could have counted. Its energy hasn't been tested against measurement."], "structure": {"cell": {"a": 3.956, "c": 16.817}, "sites": [["Au", "2a", 0, 0, 0], ["Sn", "2b", 0, 0, 0.5], ["Sn", "4e", 0, 0, 0.1677], ["P", "4e", 0, 0, 0.3284]], "relaxed_in": "r²SCAN", "starting_structure": "a calculated one from the Alexandria database"}, "values": {"unscreened_plasma_energy_of_free_electrons_eV": 7.04, "least_unscreened_plasma_energy_over_polarisations_eV": 5.91, "polarisation_of_plasmon_and_onset": "across c", "lowest_plasmon_eV": 15.73, "interband_onset_eV": null, "reflectance_percent": {"450 nm": 74, "550 nm": 69, "633 nm": 73, "650 nm": 73}, "permittivity_at_633_nm": {"ε1": -20, "ε2": 31}, "dip_in_reflectance": {"wavelength_nm": 520, "reflectance_percent": 69}, "interband_ε2": {"0.5 eV": 59, "0.75 eV": 49, "1 eV": 42, "1.25 eV": 49, "1.5 eV": 47, "2 eV": 29, "3 eV": 14, "5 eV": 4.3}, "plasmonic_quality_−ε1/ε2_at_633_nm": 0.65, "colour_CIELAB": {"L*": 87, "a*": 3, "b*": -3, "C*": 4}, "sunlight_absorbed_by_an_opaque_piece_percent": 26, "daylight_through_a_10_nm_film_percent": 13, "width_of_hyperbolic_range_eV": 0.0, "absorption_of_a_small_sphere_in_water_um2_per_um3": {"400 to 700 nm": 8.5, "700 to 1350 nm": 2.8}, "mean_interband_ε2_from_800_to_2500_nm": 48}, "ground_state": {"method": "r²SCAN", "program": "dft", "energy_above_hull_meV_per_atom": 61, "magnetic_order": "none"}, "notes_on_the_results": {"notes": ["The free electrons' plasma energy is 7.04 eV (7.5 across c and 5.9 along c). The plasmon is given for light polarised across c, where the crystal conducts best. With the transitions between bands, the lowest plasmon lies at 15.73 eV, where that polarisation's ε₁ rises through zero and ε₂, with the free electrons' part, is 0.50.", "Up to 8 eV, the mean ε₂ of the transitions between bands has a local peak of 50 at 1.3 eV. For light polarised across c, the ε₂ of the transitions between bands is already over 1 at 0.3 eV, the lowest energy that is looked at, so no onset is given. A clear window, in which it stays under 1 just above the plasmon, is looked for only where the plasmon lies under 5 eV.", "At 633 nm, depending on the polarisation, it reflects 70% across c and 78% along c, a contrast of 8 points.", "The absorption of a small sphere of it in water has no strong, clear peak between 0.5 and 5 eV, but rises to 120 μm² per μm³ by 5 eV. The sphere's plasmon needs ε₁ near −3.5 and a small ε₂.", "From 0.93 eV to 1.21 eV, ε₁ is negative for one polarisation and positive for another. But to count as hyperbolic it has to be larger in size than ε₂ in both, and no such range is 0.05 eV wide. Within that stretch it comes nearest at 1.04 eV, where ε is −32 + 41i across c and 11 + 63i along c."]}, "run_times": {"this_property": ["r²SCAN single point with independent-particle optics (6 atoms, 512 k-points, 76 bands, k·p interpolation between the k-points): 22 s on 4 vCPUs (AMD EPYC)."]}}